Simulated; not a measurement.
{"formula": "TaCuGe2", "space_group": "P4/nmm", "property": "optical response and colour of a metal", "method": {"name": "r²SCAN", "program": "dft", "known_error": "In our tests on 21 metals, its reflectance near 633 nm missed the measured one by 4 percentage points in the median, but by 19 to 28 in copper, TiN and AuAl₂, and in an earlier test by 38 in VN."}, "notes": ["The spectrum is that of independent particles, without local fields or spin–orbit coupling. The free electrons' damping isn't calculated, but taken as 0.1 eV. The transitions between bands are smeared by 0.1 eV, and their lifetimes, which would smooth peaks and dips, are left out.", "A reflectance is a flat surface's at normal incidence, and the colour is that of its mirror reflection in daylight. They and ε are means over polarisations. The film is free-standing and has that mean ε, and the sunlight is AM1.5G. The sphere is far smaller than the wavelength, and a value for a range is a mean over photon energy.", "r²SCAN puts the filled d bands of Cu too high, so any transitions from them begin too low, in a true metal by some tenths of an eV.", "The lowest plasmon is taken as the first energy at which ε₁ rises through zero with an ε₂ under 2, or under 5 if that zero is sharp. The strongest peak of energy loss can lie far higher. Over 8 eV ε₁ often grazes zero, so the plasmon can be many eV wide, and another zero could have counted. Its energy hasn't been tested against measurement."], "structure": {"origin_choice": 2, "cell": {"a": 3.67, "c": 8.945}, "sites": [["Ta", "2c", 0.25, 0.25, 0.2726], ["Cu", "2a", 0.75, 0.25, 0], ["Ge", "2b", 0.75, 0.25, 0.5], ["Ge", "2c", 0.25, 0.25, 0.816]], "relaxed_in": "r²SCAN", "starting_structure": "a calculated one from the Alexandria database"}, "values": {"unscreened_plasma_energy_of_free_electrons_eV": 2.27, "least_unscreened_plasma_energy_over_polarisations_eV": 1.76, "polarisation_of_plasmon_and_onset": "across c", "lowest_plasmon_eV": 19.18, "interband_onset_eV": null, "reflectance_percent": {"450 nm": 53, "550 nm": 54, "633 nm": 56, "650 nm": 57}, "permittivity_at_633_nm": {"ε1": 9.1, "ε2": 30}, "interband_ε2": {"0.5 eV": 35, "0.75 eV": 41, "1 eV": 26, "1.25 eV": 21, "1.5 eV": 29, "2 eV": 29, "3 eV": 18, "5 eV": 15}, "colour_CIELAB": {"L*": 79, "a*": 1, "b*": 1, "C*": 1}, "sunlight_absorbed_by_an_opaque_piece_percent": 45, "daylight_through_a_10_nm_film_percent": 16, "width_of_hyperbolic_range_eV": 0.0, "absorption_of_a_small_sphere_in_water_um2_per_um3": {"400 to 700 nm": 10, "700 to 1350 nm": 3.2}, "mean_interband_ε2_from_800_to_2500_nm": 30}, "ground_state": {"method": "r²SCAN", "program": "dft", "energy_above_hull_meV_per_atom": 25, "magnetic_order": "none"}, "notes_on_the_results": {"notes": ["The free electrons' plasma energy is 2.27 eV (2.5 across c and 1.8 along c). The plasmon is given for light polarised across c, where the crystal conducts best. That polarisation's ε₁ first rises through zero at 0.45 eV, but with an ε₂ of 39 that is too damped to count as a plasmon. The lowest zero that is sharp, or has little loss, is the plasmon at 19.18 eV.", "Up to 8 eV, the mean ε₂ of the transitions between bands has a local peak of 31 at 1.8 eV. For light polarised across c, the ε₂ of the transitions between bands is already over 1 at 0.3 eV, the lowest energy that is looked at, so no onset is given. A clear window, in which it stays under 1 just above the plasmon, is looked for only where the plasmon lies under 5 eV.", "At 633 nm, depending on the polarisation, it reflects 55% across c and 59% along c, a contrast of 3 points by the unrounded values.", "The absorption of a small sphere of it in water has no strong, clear peak between 0.5 and 5 eV, but rises to 34 μm² per μm³ by 5 eV. The sphere's plasmon needs ε₁ near −3.5 and a small ε₂.", "From 2.45 eV to 2.96 eV, ε₁ is negative for one polarisation and positive for another, and that is the widest of several such stretches. But to count as hyperbolic it has to be larger in size than ε₂ in both, and no such range is 0.05 eV wide. Within that stretch it comes nearest at 2.64 eV, where ε is 5.2 + 24i across c and −2.7 + 22i along c."]}, "run_times": {"this_property": ["r²SCAN single point with independent-particle optics (8 atoms, 486 k-points, 48 empty bands, k·p interpolation between the k-points): 12 min on 4 vCPUs (AMD EPYC)."]}}